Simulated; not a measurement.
{"formula": "Ba2MgSbO6", "space_group": "Fm-3m", "property": "Bader charges", "method": {"name": "r²SCAN, with Bader's analysis of the density", "program": "our DFT code", "known_error": "In our tests on over 100 crystals, our DFT code's and VASP's mean charges of an element differed by 0.01 e in the median, and by about 0.3 e at most, in perchlorates, where our DFT code's match a calculation with all the electrons."}, "notes": ["A Bader charge is not an oxidation state: in a salt it's usually smaller, and in an alloy it also counts how the atoms share the space.", "Our own script averages the atoms' charges, and gives any maximum of the density on a bond between two like atoms of a non-metal or metalloid to those atoms.", "Electrons between the atoms, as in an electride, count as an atom's unless the density has a maximum there.", "The values leave out spin–orbit coupling.", "The remaining notes are on the crystal's structure and ground state.", "r²SCAN can give a metal moments that are too large, or that the real one lacks, and can choose the wrong order."], "caution": "The crystal's structure or ground state is in some doubt; see the notes after the results.", "structure": {"cell": {"a": 8.194}, "sites": [["Ba", "8c", 0.25, 0.25, 0.25], ["Mg", "4a", 0, 0, 0], ["Sb", "4b", 0.5, 0.5, 0.5], ["O", "24e", 0.2573, 0, 0]], "relaxed_in": "r²SCAN", "starting_structure": "a calculated one from the Open Quantum Materials Database"}, "values": {"mean_charges_e": {"Ba": 1.59, "Mg": 1.77, "Sb": 3.04, "O": -1.33}, "mean_basin_volumes_Å3": {"Ba": 21.5, "Mg": 4.7, "Sb": 8.6, "O": 13.5}}, "ground_state": {"method": "r²SCAN", "program": "our DFT code", "energy_above_hull_meV_per_atom": 42, "magnetic_order": "ferromagnetic"}, "notes_on_the_results": {"notes": ["The remaining notes are on the crystal's structure and ground state.", "The crystal's carriers and moments are those of holes in its anions' p bands. A functional without exact exchange spreads such holes too far, and so can a hybrid on the same symmetric structure. A real crystal would probably trap them, on single anions or in bonds between two, and not be a magnetic metal."]}, "run_times": {"this_property": ["Our DFT code, r²SCAN single point with Bader charges (10 atoms, 9×9×9 k-mesh, spin-polarised): 29 s on 4 vCPUs (AMD EPYC)."]}}